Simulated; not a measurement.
{"material": "amorphous Al₀.₇Nb₀.₃O₁.₈ on Ga₂AsSb", "family": "amorphous insulators on silicon, germanium and other cubic channels", "design": {"channel": "Ga2AsSb", "host": "Al", "guest": "Nb", "share": 0.3, "nitrogen": 0}, "what": "one cell of amorphous Al₀.₇Nb₀.₃O₁.₈", "formula": "Al28Nb12O72", "method": "Quenched from the melt with the learned potential PET-MAD, which also gave the vibrations, and relaxed with its cell in r²SCAN (our DFT code). The gap with vibrations is from one snapshot, so its difference from the gap at rest is noisy. A gap is at Γ. It passes over one filled level for every 20 anions, and up to as many empty ones that are spread over fewer than ten atoms. Our DFT code is version 0.2.0, and VASP is version 6.6.1, in our patched build r10. PET-MAD gives forces in two ways, as the gradient of its energy and by a quicker direct prediction, which needn't agree with it. This cell was quenched with the gradient, and the glasses in the method's own check against measurements with the direct forces. The optical permittivity is from r²SCAN in VASP.", "check_against_measurements": {"summary": "This method failed its check, against internal photoemission from one group on 12 channels and photoemission from seven groups on silicon. Between channels, a change in the insulator's conduction edge over the channel's valence edge was 0.68 eV off (root mean square), where 0.5 was allowed and predicting no change gives 0.70. A change of insulator was 0.69 eV off for electrons, against 0.64, and 0.87 for holes, against 0.92. Without silica, both were about twice as far off as predicting no change. Against internal photoemission, the conduction edges of insulators other than silica lay 0.5 eV too low on silicon, on average, and 0.5 eV too high on germanium. Barriers for holes were 0.7 eV too high on average, and Al₂O₃'s and HfO₂'s on silicon 0.9 to 2.3 eV too high. Nine of the alloy channels weren't compared, SiGe among them. The channel's gap, which the barrier for electrons subtracts, is unchecked, as are the density, the permittivity and the bonds.", "properties": {}}, "caveats": ["By our own rule, a cell is partly crystallised if its cations' strongest Bragg peak is over half a perfect crystal's. Glassy ones have 0.15 to 0.4 of it, and some lie between.", "The hybrid's gaps of these glasses can miss those of real films by about 2 eV either way. Silica's is 9.9 eV against a measured 8.9 (Afanas'ev and Stesmans, 2000)."], "quench_ps": 13.8, "partly_crystallised": false, "density_g_cm3": 3.219, "optical_permittivity_zz": 2.971, "gap_ev": {"r2scan": 4.157, "hse06": 5.298, "dielectric_dependent_pbe0": 6.927, "dielectric_dependent_pbe0_with_vibrations": 6.601}, "cations": {"Al": {"anions_around": 4.357, "median_bond_angstrom": 1.799}, "Nb": {"anions_around": 5.167, "median_bond_angstrom": 1.918}}, "largest_force_left_ev_angstrom": 0.042, "structure_from_learned_potential": {"lattice_angstrom": [[11.597, 0.0, 0.0], [0.0, 11.597, 0.0], [0.0, 0.0, 11.597]], "sites_fractional": [["O", 0.1792, 0.3925, 0.1384], ["O", 0.7991, 0.9418, 0.7295], ["O", 0.5291, 0.3615, 0.6403], ["O", 0.2239, 0.983, 0.3102], ["Al", 0.0865, 0.9763, 0.3965], ["Al", 0.5641, 0.7404, 0.1861], ["Al", 0.9901, 0.0259, 0.1349], ["Al", 0.1621, 0.4574, 0.9879], ["O", 0.5355, 0.4897, 0.9544], ["O", 0.9345, 0.1582, 0.6605], ["O", 0.7003, 0.6937, 0.1158], ["Al", 0.5018, 0.9926, 0.0988], ["O", 0.8597, 0.771, 0.9207], ["O", 0.9217, 0.7533, 0.655], ["O", 0.7527, 0.0719, 0.2826], ["Nb", 0.8987, 0.4606, 0.8422], ["Al", 0.7873, 0.4955, 0.4248], ["O", 0.3951, 0.3502, 0.1181], ["O", 0.4447, 0.9572, 0.964], ["Al", 0.8914, 0.8336, 0.7834], ["O", 0.0401, 0.6298, 0.5287], ["Al", 0.022, 0.2449, 0.4198], ["O", 0.8792, 0.2405, 0.4611], ["Al", 0.8033, 0.4028, 0.1809], ["O", 0.294, 0.4336, 0.9097], ["O", 0.1975, 0.4873, 0.6358], ["Al", 0.8144, 0.6754, 0.2178], ["O", 0.9269, 0.3866, 0.0943], ["O", 0.2704, 0.2288, 0.3086], ["O", 0.7635, 0.2818, 0.2722], ["O", 0.2375, 0.4725, 0.3495], ["O", 0.8774, 0.4479, 0.5375], ["O", 0.7955, 0.7989, 0.3202], ["Al", 0.6991, 0.7337, 0.4213], ["O", 0.2064, 0.5993, 0.0392], ["O", 0.1142, 0.1241, 0.1469], ["O", 0.0001, 0.9381, 0.5304], ["O", 0.3172, 0.105, 0.5433], ["O", 0.7059, 0.3346, 0.0794], ["Al", 0.1215, 0.3575, 0.663], ["Nb", 0.613, 0.2649, 0.7289], ["Nb", 0.5264, 0.3497, 0.4553], ["O", 0.2216, 0.8234, 0.9102], ["Nb", 0.0732, 0.7774, 0.5736], ["O", 0.3473, 0.3251, 0.512], ["O", 0.5383, 0.1232, 0.7049], ["O", 0.3758, 0.6888, 0.8776], ["O", 0.472, 0.9199, 0.5372], ["Nb", 0.4647, 0.7356, 0.5176], ["O", 0.3702, 0.7732, 0.3918], ["Nb", 0.2924, 0.7269, 0.0327], ["Al", 0.1966, 0.2111, 0.8702], ["Nb", 0.0499, 0.2886, 0.1278], ["O", 0.9349, 0.7032, 0.1389], ["O", 0.0185, 0.9133, 0.7916], ["O", 0.4483, 0.383, 0.3236], ["O", 0.5465, 0.8872, 0.1891], ["Al", 0.3066, 0.3717, 0.2496], ["Al", 0.8287, 0.9377, 0.271], ["O", 0.9006, 0.1518, 0.0946], ["Nb", 0.2854, 0.4752, 0.5014], ["Al", 0.6713, 0.407, 0.9462], ["O", 0.7724, 0.0435, 0.5], ["Al", 0.3118, 0.7884, 0.7739], ["O", 0.1384, 0.8254, 0.4203], ["O", 0.8088, 0.5253, 0.2715], ["O", 0.1213, 0.316, 0.5124], ["Nb", 0.7435, 0.1722, 0.1423], ["O", 0.418, 0.5639, 0.5066], ["O", 0.6485, 0.4473, 0.4414], ["O", 0.1948, 0.0615, 0.9127], ["Al", 0.9251, 0.8213, 0.0517], ["Al", 0.3396, 0.0606, 0.9685], ["O", 0.7801, 0.5249, 0.9609], ["O", 0.8478, 0.9343, 0.1209], ["Al", 0.506, 0.6411, 0.9355], ["O", 0.1102, 0.2961, 0.9614], ["O", 0.457, 0.6851, 0.0808], ["O", 0.6275, 0.7019, 0.8845], ["Al", 0.258, 0.8352, 0.3191], ["Al", 0.75, 0.1698, 0.4075], ["Nb", 0.8786, 0.0198, 0.6149], ["Al", 0.2396, 0.2095, 0.4666], ["Al", 0.1157, 0.9327, 0.9004], ["Al", 0.2499, 0.1023, 0.2231], ["O", 0.6208, 0.7595, 0.5436], ["O", 0.6024, 0.2122, 0.4325], ["O", 0.2594, 0.7953, 0.1728], ["O", 0.8009, 0.6367, 0.477], ["Al", 0.899, 0.6028, 0.5916], ["O", 0.3396, 0.9407, 0.7437], ["O", 0.9759, 0.3676, 0.7173], ["Al", 0.7444, 0.6753, 0.967], ["O", 0.0423, 0.9194, 0.034], ["O", 0.5647, 0.2931, 0.8917], ["O", 0.037, 0.5032, 0.9082], ["O", 0.6157, 0.0998, 0.0872], ["Al", 0.879, 0.3029, 0.6076], ["O", 0.3483, 0.2075, 0.919], ["O", 0.1075, 0.1223, 0.4336], ["O", 0.1928, 0.2499, 0.7311], ["O", 0.4035, 0.7371, 0.6595], ["Nb", 0.4187, 0.025, 0.6348], ["O", 0.1862, 0.7675, 0.6791], ["O", 0.9768, 0.9818, 0.2874], ["Nb", 0.4184, 0.3565, 0.9659], ["O", 0.8604, 0.5679, 0.7379], ["O", 0.361, 0.0741, 0.1244], ["O", 0.5941, 0.6864, 0.3251], ["O", 0.7607, 0.3513, 0.8323], ["O", 0.0199, 0.2995, 0.283], ["O", 0.7368, 0.2572, 0.6321]]}, "structure_after_r2scan": {"lattice_angstrom": [[11.522, -0.125, -0.207], [-0.125, 11.752, 0.146], [-0.207, 0.146, 11.522]], "sites_fractional": [["O", 0.177, 0.3943, 0.1283], ["O", 0.7937, 0.9363, 0.7216], ["O", 0.5352, 0.3596, 0.6363], ["O", 0.2241, 0.9895, 0.3196], ["Al", 0.0844, 0.9818, 0.3982], ["Al", 0.5804, 0.7409, 0.1722], ["Al", 0.9867, 0.0269, 0.1292], ["Al", 0.1759, 0.4904, 0.0021], ["O", 0.5304, 0.4901, 0.96], ["O", 0.9387, 0.1578, 0.6634], ["O", 0.7065, 0.7043, 0.0935], ["Al", 0.4943, 0.9861, 0.1199], ["O", 0.8604, 0.7686, 0.9163], ["O", 0.9178, 0.7483, 0.6537], ["O", 0.7498, 0.0704, 0.279], ["Nb", 0.9055, 0.4507, 0.8514], ["Al", 0.794, 0.4914, 0.4213], ["O", 0.3932, 0.3478, 0.12], ["O", 0.4124, 0.9331, 0.9969], ["Al", 0.887, 0.8302, 0.7772], ["O", 0.0393, 0.6314, 0.531], ["Al", 0.0215, 0.2479, 0.4134], ["O", 0.8804, 0.2466, 0.4598], ["Al", 0.8087, 0.3954, 0.1782], ["O", 0.2869, 0.438, 0.9146], ["O", 0.2017, 0.4869, 0.6326], ["Al", 0.8005, 0.6711, 0.2204], ["O", 0.9205, 0.3822, 0.0776], ["O", 0.2695, 0.232, 0.3115], ["O", 0.766, 0.2738, 0.2676], ["O", 0.2372, 0.4714, 0.3447], ["O", 0.8842, 0.4465, 0.5404], ["O", 0.8034, 0.8076, 0.3298], ["Al", 0.7076, 0.7292, 0.4172], ["O", 0.2224, 0.6218, 0.0534], ["O", 0.1143, 0.1231, 0.1444], ["O", 0.9999, 0.9394, 0.5296], ["O", 0.3206, 0.1075, 0.5474], ["O", 0.701, 0.3301, 0.0783], ["Al", 0.1251, 0.3588, 0.6633], ["Nb", 0.6192, 0.2663, 0.732], ["Nb", 0.5317, 0.3433, 0.4543], ["O", 0.2133, 0.8244, 0.9059], ["Nb", 0.0674, 0.7789, 0.5699], ["O", 0.3507, 0.3271, 0.5126], ["O", 0.5449, 0.1223, 0.712], ["O", 0.371, 0.6957, 0.8804], ["O", 0.4737, 0.9215, 0.5449], ["Nb", 0.457, 0.7423, 0.5274], ["O", 0.3668, 0.7778, 0.3945], ["Nb", 0.3061, 0.7543, 0.0353], ["Al", 0.1903, 0.2023, 0.8689], ["Nb", 0.0459, 0.2861, 0.1114], ["O", 0.9278, 0.7082, 0.1521], ["O", 0.0115, 0.9183, 0.7817], ["O", 0.4491, 0.3894, 0.3246], ["O", 0.5556, 0.8805, 0.2026], ["Al", 0.3058, 0.373, 0.2498], ["Al", 0.8276, 0.9402, 0.2689], ["O", 0.8939, 0.1507, 0.0899], ["Nb", 0.2875, 0.4743, 0.4991], ["Al", 0.6663, 0.4084, 0.9452], ["O", 0.779, 0.0506, 0.5], ["Al", 0.3078, 0.7941, 0.7756], ["O", 0.1324, 0.8287, 0.4182], ["O", 0.8164, 0.5149, 0.2673], ["O", 0.123, 0.3177, 0.511], ["Nb", 0.7373, 0.1682, 0.1367], ["O", 0.4141, 0.5739, 0.5093], ["O", 0.6556, 0.4395, 0.4409], ["O", 0.1914, 0.0547, 0.9113], ["Al", 0.9146, 0.8202, 0.0559], ["Al", 0.33, 0.057, 0.9836], ["O", 0.7787, 0.5229, 0.9561], ["O", 0.8417, 0.9354, 0.1175], ["Al", 0.5021, 0.6395, 0.9315], ["O", 0.0885, 0.2646, 0.9543], ["O", 0.4662, 0.692, 0.0762], ["O", 0.6225, 0.6903, 0.866], ["Al", 0.253, 0.8432, 0.3225], ["Al", 0.752, 0.1713, 0.4009], ["Nb", 0.8844, 0.0196, 0.6179], ["Al", 0.2398, 0.212, 0.4712], ["Al", 0.1069, 0.93, 0.8984], ["Al", 0.2476, 0.1074, 0.2288], ["O", 0.6164, 0.7524, 0.5264], ["O", 0.603, 0.2083, 0.4261], ["O", 0.2665, 0.8153, 0.1747], ["O", 0.8024, 0.6292, 0.4774], ["Al", 0.9017, 0.5965, 0.5956], ["O", 0.3476, 0.9438, 0.7511], ["O", 0.9813, 0.3649, 0.7245], ["Al", 0.7439, 0.6702, 0.9503], ["O", 0.0335, 0.9194, 0.0309], ["O", 0.5555, 0.301, 0.8877], ["O", 0.045, 0.502, 0.9191], ["O", 0.6052, 0.0922, 0.0847], ["Al", 0.8844, 0.3011, 0.6084], ["O", 0.3422, 0.203, 0.9304], ["O", 0.1054, 0.1259, 0.4368], ["O", 0.1996, 0.2527, 0.7321], ["O", 0.404, 0.7425, 0.6708], ["Nb", 0.4241, 0.0265, 0.6396], ["O", 0.1838, 0.7746, 0.6771], ["O", 0.9762, 0.988, 0.2836], ["Nb", 0.4119, 0.3558, 0.967], ["O", 0.8694, 0.5581, 0.7436], ["O", 0.3632, 0.0766, 0.1384], ["O", 0.6444, 0.666, 0.293], ["O", 0.7587, 0.3477, 0.8383], ["O", 0.0173, 0.2922, 0.2708], ["O", 0.7414, 0.2598, 0.6373]]}, "run_times": ["r²SCAN and HSE06 on the channel's crystal in our DFT code (8 atoms): 91 s on 16 vCPUs (AMD EPYC).", "melt and quench of the insulator on the channel with PET-MAD, 10 runs (257 atoms): 615 to 1,809 s each on 16 vCPUs (AMD EPYC, Intel Xeon).", "r²SCAN relaxation of the stack in our DFT code, 10 runs (257 atoms): 225 to 417 s each on 16 vCPUs (AMD EPYC, Intel Xeon).", "melt, quench and vibrations of the glass with PET-MAD, on its energy's gradient, 6 runs (112 atoms): 5,863 to 6,122 s each on 4 vCPUs (AMD EPYC).", "r²SCAN relaxation of the glass in our DFT code, 6 runs (112 atoms): 132 to 457 s each on 16 vCPUs (AMD EPYC).", "levels of the glass in our DFT code, once with HSE06 and twice with dielectric-dependent PBE0, 6 runs (112 atoms): 163 to 801 s each on 16 vCPUs (AMD EPYC, Intel Xeon)."]}